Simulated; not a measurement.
{"formula": "Li3YSc2Se6", "space_group": "C2/m", "property": "band gap", "method": {"name": "HSE06, without phonons or spin–orbit coupling, but for the values that name the coupling", "program": "dft", "known_error": "In our tests on 150 semiconductors to which it gave 1 to 4 eV, HSE06 missed the measured gap by 0.3 eV on average, and was up to about 1 eV too narrow in ionic ones."}, "notes": ["HSE06's band edges were sought on its k-mesh, at points where the ground state's bands lie at or near their edges, and where its own levels pointed to a narrower gap. So a place that symmetry doesn't fix is usually taken from those bands, and is only rough.", "The change that spin–orbit coupling makes to the gap is from HSE06 made self-consistent with it.", "In our tests on 16 gaps under 4 eV, HSE06 with the coupling was 0.2 eV narrower than measured on average, and it can be 1 eV narrower in an ionic crystal.", "Coordinates of k are in the reciprocal axes of the conventional cell."], "values": {"band_gap_eV": 2.18, "gap_type": "indirect", "valence_top_at": "Γ", "conduction_bottom_at": "zone-boundary point k = (0, 1, 0)", "least_direct_gap_eV": 2.76, "least_direct_gap_at": "near k = (0, 0.76, 0)", "band_gap_with_spin_orbit_eV": 2.02, "least_direct_gap_with_spin_orbit_eV": 2.73}, "structure": {"cell": {"a": 6.807, "b": 11.791, "c": 6.82, "beta": 109.44}, "sites": [["Li", "2a", 0, 0, 0], ["Li", "4g", 0, 0.3327, 0], ["Y", "2d", 0, 0.5, 0.5], ["Sc", "4h", 0, 0.1667, 0.5], ["Se", "4i", 0.236, 0, 0.7456], ["Se", "8j", 0.2457, 0.173, 0.2561]], "relaxed_in": "r²SCAN", "starting_structure": "a calculated one from the Alexandria database"}, "ground_state": {"method": "r²SCAN", "program": "dft", "energy_above_hull_meV_per_atom": 6, "band_gap_eV": 1.67, "magnetic_order": "none"}, "run_times": {"this_property": ["HSE06 single point with band energies, 2 runs (12 atoms): 9 s (3×3×3 k-mesh, bands at 6 k-points) and 18 s (36 k-points, bands at 4 k-points) on 16 vCPUs.", "r²SCAN+SOC single point with band energies (12 atoms, 3×3×3 k-mesh, with a search for the band edges over many further k-points): 13 s on 16 vCPUs (Intel Xeon).", "HSE06+SOC single point with band energies (12 atoms, 3×3×3 k-mesh, bands at 2 k-points): 72 s on 32 vCPUs (Intel Xeon).", "Together these used 49 vCPU-minutes."]}}